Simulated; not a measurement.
{"formula": "Y2Zn3In3", "space_group": "Pmmm", "property": "orbital make-up of the electronic states", "method": {"name": "r²SCAN, with Löwdin's projections of the states", "program": "our DFT code", "known_error": "In our tests on 61 crystals, our DFT code and VASP agreed within 0.05 eV on a centre and 1 point on a share nine times in ten, but another choice of orbitals often changes a share by 10 to 60% of itself, and typically moves a centre by 0.1 eV, or by 0.3 for an early metal's d and 0.7 for a metal's p."}, "notes": ["Our DFT code projects the states on free atoms' orbitals, made orthogonal by Löwdin's method, and our own script averages over energy, so counts and shares are approximate.", "A shell's centre is the mean energy of the middle 80% of its filled states, over all its element's atoms, and its marks are the means around their 10% and 90% points. Its count includes its share of the bonds, so a formally empty shell has one too.", "In our tests against measurement (in arXiv:1505.05245 and arXiv:2007.11150), r²SCAN put the d states of Zn and Cd 1.6 to 3.2 eV too high.", "Energies are from the Fermi level, and states are counted down to −17 eV. A shell may have gaps between its marks, so its centre is a mean and needn't be a level. Weight in a distant band can pull a mark far out, and the centre too.", "Densities of states are of both spins, and are converged to about 5%, except beside narrow peaks and in dips. Those at the Fermi level are averaged over about 0.1 eV, so beside a steep edge they take in its tail.", "The rest of the states lies in shells that aren't named, such as most elements' outer s, or in no orbital, as between the atoms. Most metals' empty p shells aren't projected on, so their neighbours' counts and shares take in part of that weight.", "The d shell of Y is wide enough to take in part of the neighbours' states, so its weight in the filled states and at the Fermi level can be too high.", "These states are calculated without spin–orbit coupling, which would split In 5p."], "structure": {"cell": {"a": 4.376, "b": 4.431, "c": 8.873}, "sites": [["Y", "2q", 0, 0, 0.2448], ["Zn", "1b", 0.5, 0, 0], ["Zn", "2t", 0.5, 0.5, 0.2358], ["In", "1d", 0.5, 0, 0.5], ["In", "1e", 0, 0.5, 0], ["In", "1g", 0, 0.5, 0.5]], "relaxed_in": "r²SCAN", "starting_structure": "a calculated one from the Alexandria database"}, "values": {"filled_shells": {"Y 4d": {"electrons_per_atom": 2.6, "centre_eV": -1.81, "lower_mark_eV": -5.6, "upper_mark_eV": -0.3}, "Zn 3d": {"electrons_per_atom": 10.0, "centre_eV": -7.15, "lower_mark_eV": -7.3, "upper_mark_eV": -7.0}, "In 5s": {"electrons_per_atom": 1.2, "centre_eV": -5.52, "lower_mark_eV": -8.1, "upper_mark_eV": -2.3}, "In 5p": {"electrons_per_atom": 2.4, "centre_eV": -2.61, "lower_mark_eV": -6.5, "upper_mark_eV": -0.5}}, "states_at_the_fermi_level_per_eV_per_atom": 0.42, "mean_states_per_eV_per_atom_in_ranges_from_the_fermi_level": {"−1.5 to 0 eV": 0.58, "−0.3 to 0 eV": 0.51, "0 to 0.3 eV": 0.34, "0 to 1.5 eV": 0.33}, "shares_at_the_fermi_level_percent": {"Y 4d": 53, "In 5p": 28, "In 5s": 2, "Zn 3d": 1, "the rest": 16}, "states_at_the_fermi_level_per_eV_per_atom_of_its_element": {"Y 4d": 0.89, "Zn 3d": 0.01, "In 5s": 0.019, "In 5p": 0.32}}, "ground_state": {"method": "r²SCAN", "program": "our DFT code", "energy_above_hull_meV_per_atom": 92, "magnetic_order": "none"}, "notes_on_the_results": {"notes": ["Within 1.5 eV of the Fermi level the density of states, per eV and atom and averaged over about 0.1 eV, is highest (0.71) at −0.75 eV. It stays above half of that from −1.93 to +0.13 eV, which reaches beyond those 1.5 eV. Within 1.5 eV of the Fermi level it is lowest (0.30) at +0.45 eV."]}, "run_times": {"this_property": ["Our DFT code, r²SCAN single point with density of states (8 atoms, 256 k-points, 1,800-point k-mesh for the density of states): 32 s on 16 vCPUs (Intel Xeon)."]}}